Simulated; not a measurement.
{"formula": "Au4SiP8", "space_group": "I4_1/a", "property": "Mössbauer parameters", "of": {"nucleus": "197Au"}, "method": {"name": "r²SCAN", "program": "dft", "known_error": "Those of linear gold(I) were 11 to 38% too small, and those of square-planar gold(III) up to 1.9 mm/s off, most of all where the measured one is near zero."}, "notes": ["Spin–orbit coupling is left out, which can move the gradients at and beside Au. In our tests it moved some heavy elements' by next to nothing, and Bi's in Bi₂Se₃ by over half."], "values": {"sites": {"Au": {"isomer_shift_mm_per_s": null, "quadrupole_splitting_mm_per_s": 4.31, "Vzz_1e21_V_per_m2": 40.6, "asymmetry": 0.07, "Vzz_axis": "at 85° to its shortest bond (to P)"}}}, "structure": {"origin_choice": 2, "cell": {"a": 12.94, "c": 5.897}, "sites": [["Au", "16f", 0.0341, 0.0639, 0.6949], ["Si", "4a", 0, 0.25, 0.125], ["P", "16f", 0.0936, 0.1471, 0.36], ["P", "16f", 0.1599, 0.4722, 0.0938]], "relaxed_in": "r²SCAN", "starting_structure": "a guess, made by putting other elements into another crystal's structure, and relaxing or resizing it with learned potentials"}, "ground_state": {"method": "r²SCAN", "program": "dft", "energy_above_hull_meV_per_atom": 83, "magnetic_order": "none"}, "notes_on_the_results": {"notes": ["The parameters are for atoms at rest. Velocities are for the γ ray of 77.3 keV. The splitting has the sign of eQVzz, for the ground level's tabulated quadrupole moment Q of +547 mb (Stone, IAEA, INDC(NDS)-0833, 2021).", "At Au the isomer shift comes out as +1.37 mm/s.", "By Löwdin's projections in the DFT code, Au's d orbitals hold 9.67 electrons, and dxy + dx²−y² − (dxz + dyz)/2 − dz² is −0.07, with z along the axis of Vzz. These counts move charge from anions to cations, so they compare only between sites with like neighbours, and to about 0.03 electron. A positive imbalance makes Vzz more positive, but uneven p orbitals, which aren't counted, often outweigh it.", "The isomer shift is against a source in Pt, from the density at the nucleus by a straight line that is fitted to the measured shifts of 12 sites. It misses those by nearly a fifth of their range, so the shift isn't given as a value.", "The remaining notes are on the crystal's structure and ground state.", "At its size, the gap in r²SCAN is typically 20 to 40% too narrow, by our tests, and can be under half the real one."]}, "run_times": {"this_property": ["r²SCAN single point with electric field gradients (26 atoms, 81 k-points): 31 s on 4 vCPUs (Intel Xeon).", "r²SCAN single point (26 atoms, 81 k-points): 10 s on 16 vCPUs (AMD EPYC).", "Together these used 4.7 vCPU-minutes."]}}